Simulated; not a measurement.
{"subject": "Segregation of O to the coincidence interface of Ir(111) with Ti-terminated TiN(111)", "series": ["Guests at the coincidence interface of Ir(111) with Ti-terminated TiN(111), in which the guest changes", "O at the interfaces of Ir (fcc), in which the other material or the faces that meet changes"], "method": "Plane-wave PAW r²SCAN, at a cutoff of 570 eV, with no spin–orbit coupling, zero-point energy or entropy. The periodic cell has 187 sites and one guest for every 1.02 nm² of the interface, 10.9 Å from its images. Its size is fixed, and its second interface, whose atoms are held, is 13.4 Å away across the Ir. The learned potential PET-MAD proposed forms at the interface from 72 starts. r²SCAN relaxed 6 of those forms, mostly the likeliest to be lowest. The perfect crystal, in a cell of 108 sites, was searched likewise. The starts had the guest both on sites and in holes, and an atom that it replaces goes to the perfect crystal. A guest beside a vacancy wasn't tried, and a large one may lie lower there. Nor was it tried on the sites of the TiN or inside that, where it may lie lower. Relaxations ran to 0.015 eV/Å, looser than the program's default, on 4 k-points with a Gaussian smearing of 0.25 eV. Each energy is a single point on 25 k-points, at a smearing of 0.15 eV, with a search for lower electronic states, extrapolated to no smearing. In those the program solves a few k-points and interpolates to the rest, which isn't its default, and the search's trials take a coarser mesh. The other cells' meshes are about as dense. The other methods are such single points on r²SCAN's lowest structures, scaled to their own volume of Ir: PBEsol (510 eV, lengths × 0.9959) and RPBE (510 eV, lengths × 1.011). Neighbours are an element's atoms up to 1.25 times as far as its nearest. A segregation energy is a form's energy less that of the guest's lowest form in the perfect crystal, so a negative one means that the interface binds it. Whether the guest would dissolve or precipitate isn't tested.", "known_errors": "In our tests on 6 cases at interfaces, twice the area moved the lowest segregation energy by 0.04 eV on average (8% of the mean size, and at most 0.11 eV), and the change in the work of separation by 0.07 eV on average (8% of the mean size, and at most 0.18 eV). Harder searches on other potentials found a form over 0.05 eV lower, in the bulk or at the interface, in none of 20 random cases, and on the faces in 4 of 20. None of those tests had a compound wire or SiO2. ", "lab_check": "Too few measurements could be compared to pass or fail our segregation energies at interfaces. Against the only one, a loosely measured enthalpy at Al's interface with Al₂O₃, r²SCAN bound the guest too weakly, by 57% of the measured size.", "clean_interface": {"method": "r²SCAN", "surface_cells_of_wire_and_partner": [16, 13], "angle_between_their_shortest_lattice_vectors_deg": 13.9, "wire_strain_percent": 0, "partner_principal_strains_percent": [0.8, 0.8], "wire_thickness_A": 13.4, "partner_thickness_A": 9.4, "wire_atoms_in_a_full_layer": 16, "wire_atoms_added_at_the_interface": 0, "wires_outer_layers": [{"atoms": 16, "spacing_from_the_partners_first_layer_A": 2.2}], "pairs_across_the_interface": {"Ir-N": {"shortest_A": 3.36}, "Ir-Ti": {"shortest_A": 2.41, "within_3.61_A": {"pairs_per_nm2": 46.9, "mean_A": 2.88}}}, "work_of_separation_J_m2": 5.85, "work_of_parting_one_layer_within_the_wire_J_m2": 3.65, "found_by": "learned potentials' searches over translations and the number of the wire's atoms, with the lowest forms relaxed in r²SCAN. The orientation and termination were chosen, and the interface was kept sharp."}, "in_the_perfect_crystal": [{"form": "in place of Ir", "r²SCAN": {"site_without_the_guest": {"neighbours": "12 Ir at a mean 2.72 Å", "Voronoi_volume_A3": 14.2}, "guest_off_that_site_A": 1.2, "guest_to_neighbours_A": {"Ir": [1.98, 1.98, 1.98]}, "guest_Voronoi_volume_A3": 13.6, "largest_move_of_the_host_A": 0.14, "guest_Bader_charge_e": -0.85}}, {"form": "interstitial", "r²SCAN": {"nearest_site_of_the_clean_cell_A": 1.66, "guest_to_neighbours_A": {"Ir": [1.94, 1.94, 1.94, 1.94]}, "guest_Voronoi_volume_A3": 10.7, "largest_move_of_the_host_A": 0.28, "guest_Bader_charge_e": -0.95, "above_the_lowest_eV": 0.3}}], "at_the_interface": [{"form": "interstitial, 0.6 Å from the plane, towards the TiN", "such_places_per_nm2": 2.93, "r²SCAN": {"nearest_site_of_the_clean_cell_A": 1.62, "guest_to_neighbours_A": {"Ti": [1.88, 1.89, 1.94], "Ir": [1.94], "N": [2.49, 2.51, 2.56]}, "guest_Voronoi_volume_A3": 9.5, "largest_move_of_the_host_A": 0.34, "guest_Bader_charge_e": -1.18, "segregation_energy_eV": -3.21}}, {"form": "interstitial, 0.5 Å from the plane, towards the TiN", "such_places_per_nm2": 2.93, "r²SCAN": {"nearest_site_of_the_clean_cell_A": 1.73, "guest_to_neighbours_A": {"Ti": [1.86, 1.94, 1.95], "Ir": [1.98], "N": [2.45, 2.53, 2.61]}, "guest_Voronoi_volume_A3": 9.6, "largest_move_of_the_host_A": 0.26, "guest_Bader_charge_e": -1.17, "segregation_energy_eV": -3.19}}, {"form": "interstitial, 0.5 Å from the plane, towards the TiN", "such_places_per_nm2": 2.93, "r²SCAN": {"nearest_site_of_the_clean_cell_A": 1.77, "guest_to_neighbours_A": {"Ti": [1.87, 1.91, 1.98], "Ir": [2.01], "N": [2.48, 2.53, 2.56]}, "guest_Voronoi_volume_A3": 9.4, "largest_move_of_the_host_A": 0.22, "guest_Bader_charge_e": -1.16, "segregation_energy_eV": -3.11}}, {"form": "interstitial, 0.5 Å from the plane, towards the TiN", "such_places_per_nm2": 0.98, "r²SCAN": {"nearest_site_of_the_clean_cell_A": 1.73, "guest_to_neighbours_A": {"Ti": [1.88, 1.97, 2.01], "Ir": [2.1, 2.55, 2.55], "N": [2.49, 2.54, 2.64]}, "guest_Voronoi_volume_A3": 9.8, "largest_move_of_the_host_A": 0.24, "guest_Bader_charge_e": -1.15, "segregation_energy_eV": -2.97}}, {"form": "in place of Ir, on the plane", "such_places_per_nm2": 2.93, "r²SCAN": {"site_without_the_guest": {"neighbours": "1 Ti at a mean 2.43 Å and 9 Ir at a mean 2.73 Å", "Voronoi_volume_A3": 14.6}, "guest_off_that_site_A": 1.46, "guest_to_neighbours_A": {"Ti": [1.93, 1.97, 1.99], "Ir": [2.15]}, "guest_Voronoi_volume_A3": 12.4, "largest_move_of_the_host_A": 0.26, "guest_Bader_charge_e": -1.19, "segregation_energy_eV": -2.75}}, {"form": "interstitial, 0.5 Å from the plane, towards the TiN", "such_places_per_nm2": 2.93, "r²SCAN": {"nearest_site_of_the_clean_cell_A": 1.71, "guest_to_neighbours_A": {"Ti": [1.88, 1.9, 1.97], "Ir": [2.0], "N": [2.45, 2.49, 2.61]}, "guest_Voronoi_volume_A3": 9.2, "largest_move_of_the_host_A": 0.26, "guest_Bader_charge_e": -1.16, "segregation_energy_eV": -2.74}}], "lowest_form": {"segregation_energy_eV": {"r²SCAN": -3.21, "PBEsol": -3.25, "RPBE": -2.91}, "agreement": "The methods agree on the sign. In r²SCAN, PBEsol and RPBE the interface binds the guest. They span 0.34 eV, or 10% of the largest."}, "cohesion": {"method": "The cell is parted between its two materials by 13 Å of vacuum, with a dipole correction, and relaxed. The change in the work of separation is the guest's energy on the faces less that in its lowest form at the interface (Rice and Wang's measure), so a positive one strengthens it and a negative one embrittles it. This is ideal brittle parting, with no plasticity, and it matters only as far as the guest gathers there. r²SCAN relaxed 4 of the potential's forms on the faces. The two materials stay joined at the cell's second interface.", "lab_check": "This sort missed its lab check, of the sign of a guest's effect on adhesion. With the guest in the lowest form that counted on either face, r²SCAN (in some cases r²SCAN+rVV10) had the right sign in 12 of 13 cases where it lowers a measured adhesion, and in 6 of 11 where it raises one (3 of 11 before we found values on oxides' faces unsound, and stopped counting them). With the guest kept on the wire's face those were 9 of 13 and 9 of 11. Most of the measurements are loose, and a bare face can be far more reactive than a real one.", "doubts": ["Some of these results are doubtful; see the notes after them."], "with_the_guest_on_the_face_of_the_wire": {"form": "added, 1.3 Å beyond the outermost plane of the face of Ir", "r²SCAN": {"guest_to_neighbours_A": {"Ir": [2.04, 2.04, 2.04]}, "largest_move_of_the_host_A": 0.08, "guest_Bader_charge_e": -0.81, "change_in_work_function_eV": 0.07, "segregation_energy_eV": -3.75}, "change_in_work_of_separation_eV_per_guest": {"r²SCAN": -0.54, "PBEsol": -0.83, "RPBE": -0.8}, "at_this_coverage": {"r²SCAN": {"J_m2": -0.08, "percent_of_the_clean_work": -1.4}}, "agreement": "The methods agree on the sign. In r²SCAN, PBEsol and RPBE it lowers the work of this parting, which isn't the easiest. They span 0.29 eV, or 35% of the largest."}, "with_the_guest_on_the_face_of_the_other_material": {"form": "added, 1.1 Å beyond the outermost plane of the face of TiN", "r²SCAN": {"guest_to_neighbours_A": {"Ti": [1.97, 1.97, 1.97]}, "largest_move_of_the_host_A": 0.11, "guest_Bader_charge_e": -1.28, "change_in_work_function_eV": -0.02, "segregation_energy_eV": -7.46}, "change_in_work_of_separation_eV_per_guest": {"r²SCAN": -4.24, "PBEsol": -4.28, "RPBE": -4.27}, "at_this_coverage": {"r²SCAN": {"J_m2": -0.66, "percent_of_the_clean_work": -11.3}}, "agreement": "The methods agree on the sign. In r²SCAN, PBEsol and RPBE it lowers the work of separation of the interface. They span 0.04 eV, or 1% of the largest."}, "notes_on_the_results": {"doubts": ["In r²SCAN, PBEsol and RPBE, on the faces, the cell without the guest is magnetic, and the guest can change its moments.", "The clean Ir parts more easily within itself, so this isn't where the joint would break, and its own atoms may also gain by staying on the other face."]}}, "structure": {"about": "The lowest form at the interface, relaxed in r²SCAN, in Å, from the guest outwards. The interface is normal to z.", "cell": [[10.875, 0.0, 0.0], [-5.437, 9.418, 0.0], [5.437, -3.139, 22.777]], "atoms": "O 0.00 0.00 0.00; Ti -0.49 1.72 0.59; Ti 1.71 -0.57 0.58; Ti -1.40 -1.21 0.56; Ir 0.21 0.25 -1.92; N 1.25 1.20 1.78; N 0.34 -1.74 1.77; N -1.78 0.49 1.78; Ir -1.12 -2.17 -1.67; Ti -0.06 -0.03 2.97; Ir -2.47 0.25 -1.69; Ir 1.62 -2.08 -1.59; Ir 2.91 0.29 -1.56; Ir -1.16 2.70 -1.60; Ir 1.50 2.64 -1.63; Ti 2.50 2.35 0.58; Ti 0.80 -3.38 0.57; Ti -3.45 0.96 0.56; N 3.30 -1.05 1.74; N -0.91 3.35 1.77; N -2.62 -2.44 1.69; Ir 0.25 -1.34 -3.95; Ti 0.80 2.87 2.96; Ti 2.90 0.68 2.96; Ti 2.03 -2.24 2.97; Ti -2.17 2.16 2.95; Ir -1.15 1.08 -3.95; Ti -0.91 -2.94 2.94; Ti -3.02 -0.76 2.93; Ir 1.59 1.07 -3.95; Ti 0.38 4.43 0.57; N 1.61 -0.52 4.17; N -0.48 1.67 4.17; N -1.33 -1.24 4.16; Ti 4.51 0.21 0.56; Ti -2.05 -4.07 0.56; Ti -2.58 3.77 0.57; Ti 3.67 -2.77 0.56; Ir -3.79 -2.10 -1.77; Ir 0.18 -4.48 -1.63; Ir -2.45 -1.31 -3.95; N 2.08 4.08 1.69; N 4.16 1.89 1.75; Ir -3.85 2.63 -1.59; N 2.43 -3.94 1.75; N -0.46 -4.62 1.74; N -3.83 2.62 1.77; N -4.68 -0.27 1.74; Ir 2.97 -1.28 -3.90; Ir 4.36 -2.00 -1.64; Ir 0.19 3.44 -3.93; N 2.46 2.38 4.16; Ir -5.15 0.27 -1.64; N 0.75 -3.42 4.17; N -3.41 0.93 4.18; Ir 2.92 -4.37 -1.63; Ir -1.13 -3.70 -3.95; Ir 1.58 -3.67 -3.92; Ir -3.83 1.08 -3.94; Ti 1.20 1.17 5.39; Ti 0.34 -1.72 5.39; Ti -1.73 0.46 5.40; Ir -2.51 3.42 -3.92; Ti 3.71 3.58 2.91; Ti 4.94 -1.50 2.93; Ti -5.07 1.40 2.93; N 4.55 0.19 4.18; N 3.70 -2.71 4.17; N -2.58 3.83 4.19; N -2.16 -4.14 4.15; Ir -1.11 -0.51 -6.15; Ti -5.45 3.12 0.55; Ir 1.60 -0.51 -6.14; Ti 3.28 -1.02 5.39; Ir 0.23 1.85 -6.14; Ti -0.90 3.35 5.41; Ti -2.58 -2.44 5.40; N 5.36 -3.23 1.69; N -0.06 -0.01 6.60; Ir -5.17 -1.27 -3.93; Ir -3.85 -3.65 -3.97; Ti 4.12 -4.40 2.92; Ti -4.26 4.30 2.93; Ir 0.24 -2.88 -6.15; Ti 6.50 -1.94 0.57; Ir 4.29 -3.62 -3.93; Ir -2.49 1.85 -6.14; Ti 4.12 1.88 5.40; Ir 2.96 1.83 -6.16; Ti 2.43 -3.90 5.40; Ti -0.50 -4.63 5.41; Ti -3.83 2.62 5.45; Ir -2.48 -2.87 -6.15; N 0.79 2.89 6.58; N 2.88 0.66 6.60; N 1.99 -2.22 6.60; Ir -3.83 -0.51 -6.14; N -0.94 -2.93 6.58; N -2.97 -0.77 6.58; Ir -6.63 2.59 -1.63; N -2.15 2.19 6.64; Ir -5.21 3.39 -3.91; Ir 5.65 -4.36 -1.76; Ir 2.94 -2.86 -6.13; Ir 4.31 -0.51 -6.13; Ir -1.14 4.21 -6.13; N -5.50 3.09 4.18; Ir 1.58 4.19 -6.14; Ir -6.55 1.06 -3.92; Ti 1.60 -0.52 7.74; Ti -0.45 1.71 7.76; Ti -1.27 -1.25 7.77; N 6.63 -1.98 4.15; Ti 6.21 -0.29 5.41; Ir -5.20 1.84 -6.13; Ti 5.37 -3.19 5.39; N 3.67 3.57 6.58; Ir 0.23 0.26 -8.36; Ir -3.85 4.19 -6.13; N 4.97 -1.52 6.58; Ti 7.05 -3.66 2.88; N -5.05 1.37 6.64; Ti 2.41 2.34 7.77; N 1.13 -5.12 6.64; Ti -3.28 0.88 7.76; Ti 0.70 -3.41 7.76; N 5.79 -4.87 4.16; Ir -1.11 -2.10 -8.35; Ir -2.48 0.27 -8.35; Ir 1.60 -2.09 -8.35; Ir -1.14 2.62 -8.35; Ir 5.66 -2.86 -6.14; Ir 2.95 0.28 -8.36; Ir 1.58 2.62 -8.35; N 4.11 -4.36 6.58; Ti 3.68 -2.65 7.77; Ti 4.56 0.14 7.76; Ir -3.83 -2.08 -8.34; Ir -7.94 3.38 -3.95; Ir -7.99 4.94 -1.77; Ir -3.85 2.63 -8.37; Ir 4.32 -2.06 -8.34; Ir 0.22 4.98 -8.33; Ir -5.20 0.29 -8.35; Ti 2.83 -5.46 7.76; Ir -6.56 4.17 -6.14; Ir 0.28 -1.32 9.90; Ir -2.48 4.98 -8.35; Ti -5.61 3.01 7.76; Ir -1.16 0.97 9.96; Ir 1.57 1.03 9.90; N 7.04 -3.66 6.55; Ir -2.55 -1.29 9.95; Ir 2.96 -1.27 9.90; Ti 6.67 -2.00 7.76; Ir -1.06 -3.62 9.94; Ir 0.26 -1.32 -10.56; Ti 7.47 -5.35 5.40; Ir -1.11 1.04 -10.57; Ir 1.58 1.04 -10.56; Ir 1.70 -3.66 9.96; Ti 5.79 -4.81 7.76; Ir -3.90 1.08 10.08; Ir 4.28 1.13 9.96; Ir -2.44 -1.32 -10.54; Ir -6.56 2.62 -8.36; Ir -5.19 4.96 -8.36; Ir 2.96 -1.28 -10.56; Ir 0.20 3.41 -10.54; Ir -3.81 1.05 -10.58; Ir -2.49 3.43 -10.58; Ir 4.35 -3.73 9.95; Ir 5.62 -1.28 9.94; Ir 0.31 -5.97 10.08; Ir -5.18 -1.26 -10.54; Ir -1.12 5.81 -10.54; Ir 2.98 -6.09 10.08; Ir -5.21 3.38 -10.58; Ti 8.67 -4.17 7.76; Ir -6.57 1.05 -10.58; Ir -7.92 4.96 -8.34; Ir -3.83 5.78 -10.57; Ir 7.04 -3.66 9.91; Ir 5.70 -6.08 9.94; Ir -7.96 3.38 -10.55; Ir -6.53 5.72 -10.54; Ir 8.45 -5.96 9.95; Ir -9.28 5.76 -10.50"}, "run_times": ["relaxations with the learned potential PET-MAD, which propose the guest's sites, 3 runs (108 to 187 atoms): 132 to 619 s each on 16 vCPUs (AMD EPYC).", "r²SCAN relaxation, 3 runs (108 to 109 atoms): 135 to 281 s each on 8 vCPUs (AMD EPYC).", "r²SCAN single point, with a search for lower electronic states, in the DFT code (108 atoms): 302 s on 16 vCPUs (AMD EPYC).", "r²SCAN single point, with a search for lower electronic states, in the DFT code, 7 runs (108 to 188 atoms): 45 to 165 s each on one H200.", "r²SCAN single point, with a search for lower electronic states, in the DFT code, 5 runs (109 to 188 atoms): 46 to 178 s each on one H100.", "PBEsol stresses of the perfect crystal, for its lattice, in the DFT code (1 atoms): 5 s on 16 vCPUs (AMD EPYC).", "PBEsol single point, with a search for lower electronic states, in the DFT code, 5 runs (108 to 188 atoms): 22 to 127 s each on one H200.", "RPBE stresses of the perfect crystal, for its lattice, in the DFT code (1 atoms): 5 s on 16 vCPUs (AMD EPYC).", "RPBE single point, with a search for lower electronic states, in the DFT code, 3 runs (108 to 188 atoms): 25 to 73 s each on one H200.", "RPBE single point, with a search for lower electronic states, in the DFT code, 4 runs (108 to 188 atoms): 30 to 135 s each on one H100.", "r²SCAN relaxation, 12 runs (187 to 188 atoms): 15 to 62 s each on one H200.", "r²SCAN relaxation, 2 runs (188 atoms): 19 to 52 s each on one H100.", "PBEsol single point, with a search for lower electronic states, in the DFT code, 2 runs (187 to 188 atoms): 47 to 77 s each on one H100."]}